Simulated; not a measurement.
{"formula": "Hf3RhIrCuAl3", "space_group": "P-6", "property": "relaxed structure and formation energy", "method": {"name": "r²SCAN", "program": "dft", "known_error": "On alloys and other crystals with few anions or none in our tests, it missed measured formation enthalpies by 0.05 eV per atom and volumes by 1.5% on average. Its competing phases and elements may have used any of our builds. Put on one zero, their energies agreed within 0.13 meV per atom in nine of ten, but about one magnetic run in fifty ended in another state."}, "notes": ["A learned potential took the relaxation's first steps, and DFT finished it. No distortion of lower symmetry was looked for, except any that an order of spins or orbitals brings, so the crystal may be unstable against one.", "The values with spin–orbit coupling rest on a further run, with no atom moved. All the others leave it out.", "The hull is built from a list of measured and predicted phases of these elements, in the same method. Most of those were relaxed by a learned potential and then loosely by DFT, which in a few left the potential's cell as it was.", "In our tests the cohesive energies of 22 transition metals missed by 0.4 eV per atom on average, and a compound carries its elements' errors in proportion.", "The states at the Fermi level are averaged over about 0.1 eV.", "Our list of phases has no other structure of this formula, so none was compared."], "values": {"formation_energy_eV_per_atom": -0.792, "energy_above_hull_meV_per_atom": 8, "cohesive_energy_eV_per_atom": 5.94, "band_gap_eV": 0.0, "states_at_fermi_level_per_eV_per_atom": 0.24, "unenhanced_sommerfeld_coefficient_mJ_per_K2_per_mol_of_atoms": 0.56, "density_g_per_cm3": 10.82, "volume_Å3_per_atom": 16.63, "magnetic_order": "none", "formation_energy_with_spin_orbit_eV_per_atom": -0.795, "band_gap_with_spin_orbit_eV": 0.0, "states_at_fermi_level_with_spin_orbit_per_eV_per_atom": 0.24, "dimensions_of_bonding": 3, "is_polar": false, "nearest_neighbours_Å": {"Cu–Al": 2.49, "Rh–Al": 2.71, "Ir–Al": 2.72, "Hf–Rh": 2.76}, "neighbours": {"Hf": "2 Rh at 2.76 Å, 2 Ir at 2.76 Å, 1 Cu at 2.88 Å, 6 Al (2 at 2.98 and 4 at 3.03 Å) and 2 Hf at 3.35 Å", "Rh": "3 Al at 2.71 Å and 6 Hf at 2.76 Å", "Ir": "3 Al at 2.72 Å and 6 Hf at 2.76 Å", "Cu": "6 Al at 2.49 Å and 3 Hf at 2.88 Å", "Al": "2 Cu at 2.49 Å, 1 Rh at 2.71 Å, 1 Ir at 2.72 Å and 6 Hf (2 at 2.98 and 4 at 3.03 Å)"}, "shortest_distances_of_other_pairs_Å": {"Al–Al": 3.19, "Rh–Rh": 3.35, "Ir–Ir": 3.35, "Cu–Cu": 3.35}, "lowest_mixture_of_other_formulas": [{"formula": "Hf3RhCu2Al3", "space_group": "P-62m", "share_of_atoms": 0.5, "formation_energy_eV_per_atom": -0.618, "structure_is_from": "OQMD"}, {"formula": "HfIrAl", "space_group": "Pnma", "share_of_atoms": 0.333, "formation_energy_eV_per_atom": -1.016, "structure_is_from": "OQMD"}, {"formula": "HfRhAl", "space_group": "Pnma", "share_of_atoms": 0.167, "formation_energy_eV_per_atom": -0.913, "structure_is_from": "our own calculations"}], "energy_above_that_mixture_meV_per_atom": 8}, "structure": {"cell": {"a": 7.181, "c": 3.351}, "sites": [["Hf", "3j", 0.0672, 0.3332, 0], ["Rh", "1b", 0, 0, 0.5], ["Ir", "1d", "1/3", "2/3", 0.5], ["Cu", "1e", "2/3", "1/3", 0], ["Al", "3k", 0.41, 0.3327, 0.5]], "relaxed_in": "r²SCAN", "before_relaxation": {"source": "a calculated one from the Open Quantum Materials Database", "space_group": "P-6", "cell": {"a": 7.185, "c": 3.404}, "sites": [["Hf", "3j", 0.0694, 0.3335, 0], ["Rh", "1b", 0, 0, 0.5], ["Ir", "1d", "1/3", "2/3", 0.5], ["Cu", "1e", "2/3", "1/3", 0], ["Al", "3k", 0.4112, 0.3326, 0.5]]}}, "notes_on_the_results": {"notes": ["The formation energy is relative to hcp Hf, fcc Rh, fcc Ir, fcc Cu and fcc Al.", "No lower state came from starting with parallel or opposed spins.", "Its electrons could fill whole bands, but these overlap the next by at least 1.46 eV."]}, "run_times": {"relaxation_and_ground_state": ["The learned potential PET-MAD, first guess at the structure, which DFT may not use (9 atoms): 10 s on 4 vCPUs (Intel Xeon).", "r²SCAN single point, 9 runs (9 atoms): from 8 s (396 k-points, light settings) to 28 s (735 k-points) on 4 vCPUs (AMD EPYC), summing to 2.6 min.", "r²SCAN single point, 3 runs (18 atoms, spin-polarised, light settings): from 13 s (150 k-points) to 56 s (198 k-points) on 16 vCPUs (AMD EPYC), summing to 1.9 min.", "r²SCAN relaxation, 2 runs (9 atoms): 11 s (300 k-points, 6 steps) and 16 s (735 k-points, 5 steps) on 16 vCPUs (AMD EPYC).", "r²SCAN single point with band energies (9 atoms, 432 k-points, bands at 181 k-points): 14 s on 16 vCPUs (AMD EPYC).", "r²SCAN single point with density of states (9 atoms, 144 k-points, 1,152-point k-mesh for the density of states): 21 s on 4 vCPUs (AMD EPYC).", "r²SCAN+SOC single point with density of states (9 atoms, 144 k-points, 1,152-point k-mesh for the density of states): 17 s on 16 vCPUs (AMD EPYC).", "Together these used 58 vCPU-minutes."]}}